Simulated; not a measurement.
{"formula": "MoMnRhSi", "space_group": "F-43m", "property": "optical response and colour of a metal", "method": {"name": "r²SCAN", "program": "dft", "known_error": "In our tests on 21 metals, its reflectance near 633 nm missed the measured one by 4 percentage points in the median, but by 19 to 28 in copper, TiN and AuAl₂, and in an earlier test by 38 in VN."}, "notes": ["The spectrum is that of independent particles, without local fields or spin–orbit coupling. The free electrons' damping isn't calculated, but taken as 0.1 eV. The transitions between bands are smeared by 0.1 eV, and their lifetimes, which would smooth peaks and dips, are left out.", "A reflectance is a flat surface's at normal incidence, and the colour is that of its mirror reflection in daylight. They and ε are means over polarisations. The film is free-standing and has that mean ε, and the sunlight is AM1.5G. The sphere is far smaller than the wavelength, and a value for a range is a mean over photon energy. The dip is the lowest clear local minimum from 390 to 750 nm, and its place is only rough.", "These are the figures of the magnetic order that is given, and can change much with that order. The plasma energy and colour can be far off if the moments are false.", "The lowest plasmon is taken as the first energy at which ε₁ rises through zero with an ε₂ under 2, or under 5 if that zero is sharp. The strongest peak of energy loss can lie far higher. Over 8 eV ε₁ often grazes zero, so the plasmon can be many eV wide, and another zero could have counted. Its energy hasn't been tested against measurement.", "The remaining notes are on the crystal's structure and ground state.", "r²SCAN can give a metal moments that are too large, or that the real one lacks, and can choose the wrong order."], "values": {"unscreened_plasma_energy_of_free_electrons_eV": 2.57, "lowest_plasmon_eV": 19.42, "interband_onset_eV": null, "reflectance_percent": {"450 nm": 52, "550 nm": 57, "633 nm": 56, "650 nm": 56}, "permittivity_at_633_nm": {"ε1": 19, "ε2": 31}, "dip_in_reflectance": {"wavelength_nm": 470, "reflectance_percent": 51}, "interband_ε2": {"0.5 eV": 8.7, "0.75 eV": 15, "1 eV": 19, "1.25 eV": 13, "1.5 eV": 21, "2 eV": 31, "3 eV": 28, "5 eV": 12}, "colour_CIELAB": {"L*": 80, "a*": -1, "b*": 4, "C*": 4}, "sunlight_absorbed_by_an_opaque_piece_percent": 46, "daylight_through_a_10_nm_film_percent": 14, "absorption_of_a_small_sphere_in_water_um2_per_um3": {"400 to 700 nm": 7.6, "700 to 1350 nm": 2.1}, "mean_interband_ε2_from_800_to_2500_nm": 16}, "structure": {"cell": {"a": 5.982}, "sites": [["Mo", "4a", 0, 0, 0], ["Mn", "4c", 0.25, 0.25, 0.25], ["Rh", "4b", 0.5, 0.5, 0.5], ["Si", "4d", 0.75, 0.75, 0.75]], "relaxed_in": "r²SCAN", "starting_structure": "a calculated one from the Alexandria database"}, "ground_state": {"method": "r²SCAN", "program": "dft", "energy_above_hull_meV_per_atom": 102, "magnetic_order": "ferrimagnetic"}, "notes_on_the_results": {"notes": ["The mean ε₁ first rises through zero at 0.43 eV, but with an ε₂ of 18 that is too damped to count as a plasmon. The lowest zero that is sharp, or has little loss, is the plasmon at 19.42 eV.", "Up to 8 eV, the mean ε₂ of the transitions between bands has local peaks of 25 at 0.9 eV, 37 at 1.7 eV and 31 at 3.1 eV. It is already over 1 at 0.3 eV, the lowest energy that is looked at, so no onset is given. A clear window, in which it stays under 1 just above the plasmon, is looked for only where the plasmon lies under 5 eV.", "The absorption of a small sphere of it in water has no strong, clear peak between 0.5 and 5 eV, but rises to 45 μm² per μm³ by 5 eV. The sphere's plasmon needs ε₁ near −3.5 and a small ε₂."]}, "run_times": {"this_property": ["r²SCAN single point with independent-particle optics (4 atoms, 16×16×16 k-mesh, 60 bands, k·p interpolation between the k-points, spin-polarised): 2.8 min on 4 vCPUs (Intel Xeon)."]}}